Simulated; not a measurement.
{"formula": "Rb2TcI6", "space_group": "Fm-3m", "property": "altermagnetism and spin splitting", "method": {"name": "r²SCAN+rVV10", "program": "dft", "known_error": "Its classing of a given order agreed with a second analysis for all 137 antiferromagnets in our tests, so it is as sure as the calculated order and structure."}, "notes": ["The values leave out spin–orbit coupling.", "The remaining notes are on the crystal's structure and ground state.", "Without a U, the gap in r²SCAN+rVV10 of a compound with moments on an open d shell can be several times too narrow.", "With spin–orbit coupling a gap in r²SCAN+rVV10 is usually too narrow, so it needn't be nearer the real one than the gap without.", "r²SCAN+rVV10 can choose the wrong magnetic order, or give one to a crystal that really has none."], "caution": "The crystal's structure or ground state is in some doubt; see the notes after the results.", "values": {"is_altermagnet": false, "largest_spin_moment_within_a_sphere_μB": 2.35}, "structure": {"cell": {"a": 11.253}, "sites": [["Rb", "8c", 0.25, 0.25, 0.25], ["Tc", "4a", 0, 0, 0], ["I", "24e", 0.2432, 0, 0]], "relaxed_in": "r²SCAN+rVV10", "starting_structure": "a calculated one from the Materials Project"}, "ground_state": {"method": "r²SCAN+rVV10", "program": "dft", "energy_above_hull_meV_per_atom": 0, "magnetic_order": "antiferromagnetic"}, "notes_on_the_results": {"notes": ["In the calculated order, spins are opposed in 2/3 of the Tc–Tc pairs at 7.96 Å and in none at 11.25 Å. The real crystal's pattern can be another.", "It isn't an altermagnet, since a translation takes one spin's atoms to the other's, which makes the two spins' bands the same at every k-point. None of the orders that were searched is one.", "The remaining notes are on the crystal's structure and ground state.", "In its magnetic order, a distortion strains the crystal by up to 0.2%, which is averaged out in the structure that is given.", "The ground state's band edges weren't searched for again with spin–orbit coupling, so its gap with that may be too wide."]}}